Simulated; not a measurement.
{"formula": "Na3Sc2SbSe6", "space_group": "C2/m", "property": "relaxed structure and formation energy", "method": {"name": "r²SCAN", "program": "dft", "known_error": "On compounds other than oxides and halides in our tests, it missed measured formation enthalpies by 0.06 eV per atom and volumes by 1.6% on average. Its competing phases and elements may have used any of our builds. Put on one zero, their energies agreed within 0.13 meV per atom in nine of ten, but about one magnetic run in fifty ended in another state."}, "notes": ["A learned potential took the relaxation's first steps, and DFT finished it. No distortion of lower symmetry was looked for, except any that an order of spins or orbitals brings, so the crystal may be unstable against one.", "The values with spin–orbit coupling rest on a further run, with no atom moved. All the others leave it out.", "The hull is built from a list of measured and predicted phases of these elements, in the same method. Most of those were relaxed by a learned potential and then loosely by DFT, which in a few left the potential's cell as it was.", "In our tests the cohesive energies of 22 transition metals missed by 0.4 eV per atom on average, and a compound carries its elements' errors in proportion.", "A label such as Na1 counts that element's sites, in the structure's order.", "Our list of phases has no other structure of this formula, so none was compared.", "The gap in r²SCAN is typically 20 to 30% too narrow, by our tests."], "structure": {"cell": {"a": 6.943, "b": 12.032, "c": 7.265, "beta": 108.65}, "sites": [["Na", "2a", 0, 0, 0], ["Na", "4g", 0, 0.3381, 0], ["Sc", "4h", 0, 0.1674, 0.5], ["Sb", "2d", 0, 0.5, 0.5], ["Se", "4i", 0.2283, 0, 0.7217], ["Se", "8j", 0.2472, 0.3272, 0.7225]], "relaxed_in": "r²SCAN", "before_relaxation": {"source": "a calculated one from the Alexandria database", "space_group": "C2/m", "cell": {"a": 6.98, "b": 12.097, "c": 7.336, "beta": 108.56}, "sites": [["Na", "2a", 0, 0, 0], ["Na", "4g", 0, 0.3388, 0], ["Sc", "4h", 0, 0.1675, 0.5], ["Sb", "2d", 0, 0.5, 0.5], ["Se", "4i", 0.2274, 0, 0.7203], ["Se", "8j", 0.247, 0.3271, 0.7213]]}}, "values": {"formation_energy_eV_per_atom": -1.469, "energy_above_hull_meV_per_atom": 12, "cohesive_energy_eV_per_atom": 3.89, "band_gap_eV": 1.9, "gap_is_direct": false, "least_direct_gap_eV": 2.15, "density_g_per_cm3": 4.36, "volume_Å3_per_atom": 23.96, "magnetic_order": "none", "formation_energy_with_spin_orbit_eV_per_atom": -1.465, "band_gap_with_spin_orbit_eV": 1.88, "least_direct_gap_with_spin_orbit_eV": 2.12, "dimensions_of_bonding": 3, "is_polar": false, "nearest_neighbours_Å": {"Sc–Se": 2.74, "Sb–Se": 2.85, "Na–Se": 2.94}, "neighbours": {"Na1": "6 Se (2 at 2.94 and 4 at 3.03 Å) [NaSe₆ octahedron, angles 82 to 98°]", "Na2": "6 Se (2 at 2.97, 2 at 3.00 and 2 at 3.04 Å) [NaSe₆ octahedron, angles 82 to 99°]", "Sc": "6 Se at 2.74 Å [ScSe₆ octahedron, angles 86 to 92°]", "Sb": "6 Se at 2.85 Å [SbSe₆ octahedron, angles 86 to 94°]", "Se1": "2 Sc at 2.74 Å, 1 Sb at 2.85 Å and 3 Na (1 at 2.94 and 2 at 3.00 Å)", "Se2": "2 Sc at 2.74 Å, 1 Sb at 2.85 Å and 3 Na (1 at 2.97, 1 at 3.03 and 1 at 3.04 Å)"}, "shortest_distances_of_other_pairs_Å": {"Na–Na": 3.9}, "lowest_mixture_of_other_formulas": [{"formula": "NaScSe2", "space_group": "R-3m", "share_of_atoms": 0.667, "formation_energy_eV_per_atom": -1.843, "structure_is_by_analogy": true}, {"formula": "NaSbSe2", "space_group": "C2/c", "share_of_atoms": 0.333, "formation_energy_eV_per_atom": -0.758, "structure_is_by_analogy": true}], "energy_above_that_mixture_meV_per_atom": 12}, "notes_on_the_results": {"notes": ["Through its 6 Se, each Na shares edges with 6 Na, 4 Sc and 2 Sb, and corners with 4 Sc and 2 Sb. Through its 6 Se, Sc shares edges with 6 Na, 3 Sc and 3 Sb, and corners with 6 Na. Through its 6 Se, Sb shares edges with 6 Na and 6 Sc, and corners with 6 Na.", "The formation energy is relative to bcc Na, hcp Sc (ferromagnetic in r²SCAN, unlike the real metal; the moments lower that metal by about 40 meV per Sc atom), rhombohedral Sb and trigonal Se.", "No moments survive from a start with parallel spins.", "The band gap is indirect, from a point near k = (0.22, 0.17, 0.19) to the zone-boundary point k = (0, 1, 0). The least direct gap lies at a point near k = (0, 0.5, 0). Here k is in the reciprocal axes of the conventional cell."]}, "run_times": {"relaxation_and_ground_state": ["The learned potential PET-MAD, first guess at the structure, which DFT may not use (12 atoms): 9 s on 4 vCPUs (AMD EPYC).", "r²SCAN single point, 3 runs (12 atoms): from 8 s (3×3×3 k-mesh) to 33 s (135 k-points) on 4 vCPUs (Intel Xeon), summing to 72 s.", "r²SCAN relaxation (12 atoms, 32 k-points, 4 steps): 26 s on 4 vCPUs (Intel Xeon).", "r²SCAN single point with band energies (12 atoms, 36 k-points, bands at 80 k-points): 14 s on 16 vCPUs (Intel Xeon).", "r²SCAN single point with band energies, 2 runs (12 atoms, 36 k-points): 19 s (bands at 30 k-points) and 25 s (bands at 42 k-points) on 4 vCPUs (Intel Xeon).", "r²SCAN+SOC single point with band energies (12 atoms, 3×3×3 k-mesh, bands at 13 k-points): 17 s on 16 vCPUs (Intel Xeon).", "Together these used 18 vCPU-minutes."]}}